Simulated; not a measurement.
{"material": "amorphous SiO₂ on InSb", "family": "amorphous insulators on silicon, germanium and other cubic channels", "design": {"channel": "InSb", "host": "Si", "guest": null, "share": 0.1, "nitrogen": 0}, "what": "one periodic stack of amorphous SiO₂ and InSb(001), with two interfaces", "formula": "In48O146Sb40Si67", "method": "A stack is periodic, with two abrupt interfaces on InSb(001), and has no native oxide, interlayer, hydrogen or fixed charge. Both of the channel's faces end in In. The insulator has just enough extra anions to take the electrons of the faces' cut bonds. The insulator was melted and quenched between the faces by the learned potential PET-MAD, with every mass set to 25 u, under restraints that keep the channel whole, its back bonds free of anions, the anions apart and the film unpolarised. Then r²SCAN relaxed it for up to about eight steps at one k-point, with the channel's inner planes held, and lined up the two sides by the potentials at their atoms. The insulator's edges are medians over 6 cells of the glass alone, which PET-MAD quenched and r²SCAN relaxed. They are from PBE0 with 1/ε∞ of exact exchange, in one snapshot of PET-MAD's zero-point and 300 K vibrations. The channel's edges are HSE06's at r²SCAN's lattice, with the valence edge raised as spin–orbit coupling raises r²SCAN's. The code is our DFT code, but for the channel's lattice and spin–orbit shift and the glass's ε∞, which are VASP's.", "check_against_measurements": {"summary": "This method failed its check, against internal photoemission from one group on 12 channels and photoemission from seven groups on silicon. Between channels, a change in the insulator's conduction edge over the channel's valence edge was 0.68 eV off (root mean square), where 0.5 was allowed and predicting no change gives 0.70. A change of insulator was 0.69 eV off for electrons, against 0.64, and 0.87 for holes, against 0.92. Without silica, both were about twice as far off as predicting no change. Against internal photoemission, the conduction edges of insulators other than silica lay 0.5 eV too low on silicon, on average, and 0.5 eV too high on germanium. Barriers for holes were 0.7 eV too high on average, and Al₂O₃'s and HfO₂'s on silicon 0.9 to 2.3 eV too high. Nine of the alloy channels weren't compared, SiGe among them. The channel's gap, which the barrier for electrons subtracts, is unchecked, as are the density, the permittivity and the bonds.", "properties": {}}, "caveats": ["The potential feels no long-range field, and it sets where the ions near the interface end up, and so the interface's dipole. Melting eight pairs again in r²SCAN moved their mean barriers by up to 0.7 eV, and the standard errors leave that out.", "A stack has a gap if r²SCAN gives it over 0.3 eV at its one k-point. The others are averaged in, and the mean is unsound if they are the majority.", "By our own rule, a cell is partly crystallised if its cations' strongest Bragg peak is over half a perfect crystal's. Glassy ones have 0.15 to 0.4 of it, and some lie between.", "The hybrid's gaps of these glasses can miss those of real films by about 2 eV either way. Silica's is 9.9 eV against a measured 8.9 (Afanas'ev and Stesmans, 2000)."], "caution": "Some of these results are doubtful; see the notes after them.", "this_stack": {"electron_barrier_ev": 4.384, "hole_barrier_ev": 5.429, "r2scan_gap_at_one_k_point_ev": 0.668}, "mean_of_all_stacks": {"electron_barrier_ev": 4.826, "hole_barrier_ev": 4.987, "percent_with_a_gap": 70.0}, "partly_crystallised": false, "strongest_bragg_peak_of_the_cations": 0.152, "mean_atom_of_the_channel_faces": {"bonds_to_insulator_anions": 2.25, "bonds_to_insulator_cations": 0.062, "bonds_along_the_face": 0.0, "share_with_under_four_bonds": 0.0}, "largest_force_left_ev_angstrom": 0.288, "quench_ps": 13.8, "structure_from_learned_potential": {"lattice_angstrom": [[13.113, 0.0, 0.0], [0.0, 13.113, 0.0], [0.0, 0.0, 34.827]], "sites_fractional": [["In", 0.0093, 0.9807, 0.4653], ["In", 0.2661, 0.2469, 0.4433], ["In", 0.0312, 0.5029, 0.4788], ["In", 0.2556, 0.7419, 0.4739], ["In", 0.5381, 0.01, 0.4772], ["In", 0.724, 0.2642, 0.4864], ["In", 0.4455, 0.4752, 0.4815], ["In", 0.7796, 0.7575, 0.4663], ["Sb", 0.1158, 0.3789, 0.4192], ["Sb", 0.4047, 0.105, 0.4181], ["Sb", 0.1362, 0.8604, 0.4198], ["Sb", 0.3748, 0.6169, 0.425], ["Sb", 0.6129, 0.3841, 0.4326], ["Sb", 0.874, 0.1334, 0.4308], ["Sb", 0.6322, 0.8723, 0.4252], ["Sb", 0.8944, 0.6126, 0.4256], ["In", 0.9905, 0.2414, 0.3767], ["In", 0.253, 0.9985, 0.3759], ["In", 0.9995, 0.7458, 0.3755], ["In", 0.2501, 0.5029, 0.3759], ["In", 0.5088, 0.2559, 0.3768], ["In", 0.7567, 0.0066, 0.3797], ["In", 0.5001, 0.7487, 0.3786], ["In", 0.7499, 0.4994, 0.3802], ["Sb", 0.125, 0.125, 0.3295], ["Sb", 0.375, 0.375, 0.3295], ["Sb", 0.125, 0.625, 0.3295], ["Sb", 0.375, 0.875, 0.3295], ["Sb", 0.625, 0.125, 0.3295], ["Sb", 0.875, 0.375, 0.3295], ["Sb", 0.625, 0.625, 0.3295], ["Sb", 0.875, 0.875, 0.3295], ["In", 0.0, 0.0, 0.2824], ["In", 0.25, 0.25, 0.2824], ["In", 0.0, 0.5, 0.2824], ["In", 0.25, 0.75, 0.2824], ["In", 0.5, 0.0, 0.2824], ["In", 0.75, 0.25, 0.2824], ["In", 0.5, 0.5, 0.2824], ["In", 0.75, 0.75, 0.2824], ["Sb", 0.125, 0.375, 0.2353], ["Sb", 0.375, 0.125, 0.2353], ["Sb", 0.125, 0.875, 0.2353], ["Sb", 0.375, 0.625, 0.2353], ["Sb", 0.625, 0.375, 0.2353], ["Sb", 0.875, 0.125, 0.2353], ["Sb", 0.625, 0.875, 0.2353], ["Sb", 0.875, 0.625, 0.2353], ["In", 0.0, 0.25, 0.1883], ["In", 0.25, 0.0, 0.1883], ["In", 0.0, 0.75, 0.1883], ["In", 0.25, 0.5, 0.1883], ["In", 0.5, 0.25, 0.1883], ["In", 0.75, 0.0, 0.1883], ["In", 0.5, 0.75, 0.1883], ["In", 0.75, 0.5, 0.1883], ["Sb", 0.125, 0.125, 0.1412], ["Sb", 0.375, 0.375, 0.1412], ["Sb", 0.125, 0.625, 0.1412], ["Sb", 0.375, 0.875, 0.1412], ["Sb", 0.625, 0.125, 0.1412], ["Sb", 0.875, 0.375, 0.1412], ["Sb", 0.625, 0.625, 0.1412], ["Sb", 0.875, 0.875, 0.1412], ["In", 0.0057, 0.9972, 0.0939], ["In", 0.237, 0.2648, 0.0949], ["In", 0.9956, 0.502, 0.0945], ["In", 0.2564, 0.7454, 0.0932], ["In", 0.49, 0.0074, 0.0959], ["In", 0.7691, 0.234, 0.0968], ["In", 0.486, 0.5157, 0.0946], ["In", 0.7293, 0.765, 0.0959], ["Sb", 0.1156, 0.382, 0.0434], ["Sb", 0.3553, 0.1275, 0.0519], ["Sb", 0.123, 0.8658, 0.0468], ["Sb", 0.3826, 0.6405, 0.0404], ["Sb", 0.6443, 0.3863, 0.0678], ["Sb", 0.8836, 0.1168, 0.0437], ["Sb", 0.5936, 0.8777, 0.0453], ["Sb", 0.8578, 0.6325, 0.0566], ["In", 0.0462, 0.2046, 0.9972], ["In", 0.2281, 0.0038, 0.9986], ["In", 0.9881, 0.7273, 0.0062], ["In", 0.2095, 0.555, 0.0035], ["In", 0.5223, 0.2456, 0.0312], ["In", 0.7633, 0.9601, 0.0096], ["In", 0.4338, 0.8305, 0.9864], ["In", 0.7584, 0.4836, 0.0106], ["O", 0.6307, 0.2333, 0.6525], ["Si", 0.9909, 0.7745, 0.6723], ["O", 0.965, 0.48, 0.6104], ["Si", 0.5284, 0.3891, 0.9587], ["Si", 0.2194, 0.1092, 0.6829], ["O", 0.7206, 0.6663, 0.7951], ["Si", 0.8703, 0.8254, 0.9403], ["O", 0.1036, 0.0149, 0.9], ["Si", 0.4012, 0.9942, 0.8611], ["Si", 0.6114, 0.3547, 0.6467], ["O", 0.0832, 0.6465, 0.8608], ["O", 0.2502, 0.1776, 0.4958], ["O", 0.7835, 0.1909, 0.7923], ["O", 0.2026, 0.4681, 0.8289], ["O", 0.0454, 0.6255, 0.5656], ["Si", 0.1795, 0.7187, 0.854], ["O", 0.642, 0.4077, 0.6876], ["Si", 0.8576, 0.9273, 0.5277], ["O", 0.0016, 0.4769, 0.8361], ["O", 0.892, 0.388, 0.7315], ["Si", 0.3396, 0.4677, 0.9151], ["Si", 0.6815, 0.759, 0.6213], ["O", 0.2846, 0.08, 0.6433], ["O", 0.8922, 0.8476, 0.561], ["O", 0.4552, 0.0311, 0.822], ["O", 0.175, 0.2125, 0.663], ["O", 0.2984, 0.7559, 0.9676], ["O", 0.4925, 0.7938, 0.8052], ["Si", 0.5467, 0.1446, 0.6447], ["Si", 0.3038, 0.2666, 0.5202], ["Si", 0.9402, 0.2925, 0.7075], ["Si", 0.6542, 0.447, 0.8414], ["O", 0.934, 0.0283, 0.534], ["Si", 0.6241, 0.1883, 0.9548], ["O", 0.3648, 0.4572, 0.5893], ["O", 0.7616, 0.5008, 0.8332], ["O", 0.2262, 0.1748, 0.8938], ["O", 0.7064, 0.6849, 0.718], ["Si", 0.8814, 0.5821, 0.9361], ["O", 0.8825, 0.7504, 0.6927], ["O", 0.1317, 0.0352, 0.6979], ["Si", 0.9721, 0.8752, 0.5954], ["Si", 0.7617, 0.9078, 0.8669], ["O", 0.7773, 0.8675, 0.7624], ["O", 0.0864, 0.8976, 0.5808], ["O", 0.7934, 0.8334, 0.9034], ["Si", 0.5343, 0.0701, 0.7897], ["O", 0.0936, 0.6349, 0.9827], ["O", 0.5036, 0.441, 0.7454], ["O", 0.023, 0.214, 0.5383], ["O", 0.1157, 0.7069, 0.7566], ["O", 0.4707, 0.1462, 0.6811], ["Si", 0.9226, 0.1475, 0.5491], ["O", 0.2104, 0.5665, 0.7097], ["O", 0.8725, 0.5585, 0.7726], ["O", 0.0869, 0.4003, 0.775], ["O", 0.1662, 0.242, 0.9632], ["Si", 0.0169, 0.0135, 0.933], ["O", 0.4021, 0.2232, 0.5435], ["O", 0.9209, 0.0936, 0.9265], ["O", 0.8779, 0.5116, 0.9736], ["O", 0.683, 0.5065, 0.7508], ["Si", 0.3019, 0.5373, 0.8323], ["Si", 0.6212, 0.4095, 0.7325], ["O", 0.9103, 0.7041, 0.9425], ["Si", 0.5118, 0.2244, 0.565], ["O", 0.7404, 0.9653, 0.5247], ["O", 0.1416, 0.9076, 0.7579], ["O", 0.4128, 0.6469, 0.6005], ["Si", 0.6767, 0.2502, 0.7955], ["Si", 0.2447, 0.1882, 0.6238], ["O", 0.7489, 0.0571, 0.5834], ["Si", 0.1481, 0.6468, 0.5415], ["O", 0.3685, 0.9829, 0.9656], ["Si", 0.3613, 0.845, 0.6946], ["Si", 0.5213, 0.7162, 0.9152], ["Si", 0.4463, 0.7587, 0.6149], ["O", 0.8461, 0.5886, 0.5667], ["Si", 0.7961, 0.6648, 0.6865], ["O", 0.5841, 0.6254, 0.9352], ["O", 0.9784, 0.4612, 0.5317], ["O", 0.6841, 0.9634, 0.7053], ["O", 0.0732, 0.3218, 0.6008], ["Si", 0.0947, 0.2012, 0.8103], ["Si", 0.8837, 0.1491, 0.7696], ["O", 0.653, 0.2064, 0.9991], ["O", 0.1261, 0.1008, 0.8335], ["O", 0.5371, 0.6377, 0.7618], ["O", 0.1635, 0.7692, 0.532], ["Si", 0.7342, 0.6265, 0.5521], ["O", 0.4698, 0.0925, 0.7521], ["O", 0.0731, 0.6862, 0.681], ["Si", 0.1076, 0.6291, 0.7198], ["O", 0.3859, 0.7902, 0.6547], ["O", 0.5477, 0.3444, 0.5617], ["O", 0.8108, 0.1717, 0.5291], ["O", 0.6704, 0.3292, 0.8312], ["Si", 0.9076, 0.5095, 0.7322], ["Si", 0.4944, 0.7656, 0.7605], ["O", 0.2456, 0.6039, 0.5642], ["O", 0.6548, 0.3087, 0.7551], ["O", 0.3546, 0.181, 0.9504], ["O", 0.3748, 0.5312, 0.7944], ["O", 0.2737, 0.9279, 0.5533], ["O", 0.2727, 0.656, 0.8346], ["O", 0.5621, 0.7529, 0.6307], ["O", 0.6076, 0.1545, 0.5531], ["Si", 0.1416, 0.3169, 0.7471], ["Si", 0.8426, 0.0637, 0.6131], ["O", 0.6624, 0.1094, 0.4907], ["O", 0.2778, 0.9967, 0.8609], ["O", 0.2176, 0.7459, 0.8974], ["O", 0.1477, 0.605, 0.4971], ["O", 0.6814, 0.3948, 0.6117], ["O", 0.7707, 0.0259, 0.8804], ["O", 0.9594, 0.5414, 0.904], ["O", 0.272, 0.5624, 0.936], ["Si", 0.3739, 0.3929, 0.628], ["O", 0.3707, 0.7998, 0.5068], ["O", 0.7435, 0.6725, 0.6456], ["Si", 0.7954, 0.0733, 0.9224], ["O", 0.0338, 0.8735, 0.6942], ["O", 0.056, 0.2714, 0.7197], ["O", 0.5612, 0.2851, 0.9367], ["Si", 0.0927, 0.8119, 0.7808], ["O", 0.7602, 0.9925, 0.9534], ["O", 0.982, 0.1914, 0.7925], ["Si", 0.2143, 0.4556, 0.6877], ["Si", 0.6572, 0.4084, 0.5652], ["O", 0.9112, 0.1572, 0.5956], ["O", 0.3003, 0.116, 0.7177], ["Si", 0.6715, 0.9138, 0.7467], ["Si", 0.6964, 0.9784, 0.6593], ["O", 0.9439, 0.3246, 0.6622], ["Si", 0.6701, 0.6276, 0.7553], ["Si", 0.0963, 0.4116, 0.8206], ["O", 0.0757, 0.0479, 0.9732], ["Si", 0.9835, 0.5785, 0.861], ["O", 0.8431, 0.8963, 0.8326], ["O", 0.3458, 0.3501, 0.4879], ["Si", 0.541, 0.8235, 0.8471], ["O", 0.2079, 0.3205, 0.5438], ["O", 0.5892, 0.822, 0.7422], ["O", 0.6476, 0.8863, 0.8496], ["O", 0.4516, 0.4589, 0.9337], ["O", 0.7898, 0.0598, 0.6551], ["O", 0.2393, 0.8607, 0.6962], ["O", 0.7681, 0.5784, 0.9175], ["O", 0.8806, 0.1925, 0.7254], ["O", 0.4786, 0.3728, 0.9995], ["O", 0.9762, 0.7844, 0.6268], ["O", 0.5404, 0.0942, 0.9567], ["Si", 0.3864, 0.8849, 0.5399], ["Si", 0.6561, 0.5337, 0.9225], ["Si", 0.2934, 0.6913, 0.9284], ["O", 0.0237, 0.5434, 0.7286], ["O", 0.491, 0.3789, 0.6415], ["O", 0.4179, 0.954, 0.7009], ["O", 0.2282, 0.3711, 0.722], ["O", 0.1791, 0.1635, 0.5858], ["Si", 0.957, 0.5355, 0.568], ["O", 0.702, 0.7277, 0.5775], ["O", 0.1159, 0.9535, 0.5069], ["Si", 0.2549, 0.2407, 0.9319], ["O", 0.5619, 0.4968, 0.8162], ["O", 0.594, 0.0311, 0.6429], ["Si", 0.8727, 0.9085, 0.7877], ["Si", 0.4155, 0.0748, 0.7117], ["O", 0.734, 0.6615, 0.5083], ["O", 0.1444, 0.8059, 0.8237], ["O", 0.4849, 0.1778, 0.607], ["Si", 0.0228, 0.3903, 0.6341], ["O", 0.4455, 0.8804, 0.8677], ["O", 0.4046, 0.6808, 0.9095], ["O", 0.3193, 0.2844, 0.6197], ["O", 0.8471, 0.8338, 0.9866], ["O", 0.6415, 0.4559, 0.9601], ["O", 0.6527, 0.5327, 0.5596], ["O", 0.9702, 0.8982, 0.9331], ["Si", 0.1848, 0.0726, 0.8726], ["O", 0.8872, 0.8754, 0.4867], ["O", 0.4335, 0.8388, 0.5805], ["O", 0.7315, 0.362, 0.5334], ["Si", 0.4891, 0.5193, 0.7804], ["O", 0.8919, 0.6445, 0.8411], ["O", 0.8439, 0.5547, 0.6961], ["O", 0.1773, 0.2262, 0.7763], ["Si", 0.1587, 0.8941, 0.543], ["O", 0.5309, 0.8153, 0.9414], ["Si", 0.8143, 0.5935, 0.8107], ["O", 0.8896, 0.0257, 0.7737], ["O", 0.726, 0.1749, 0.9283], ["O", 0.1121, 0.4374, 0.662], ["O", 0.6246, 0.4673, 0.8856], ["O", 0.0951, 0.2988, 0.8396], ["O", 0.4344, 0.0643, 0.8967], ["Si", 0.708, 0.0873, 0.538], ["Si", 0.138, 0.9184, 0.7114], ["O", 0.7187, 0.8714, 0.6369], ["Si", 0.3646, 0.5686, 0.569], ["O", 0.6249, 0.991, 0.7786], ["O", 0.9255, 0.973, 0.6166], ["Si", 0.424, 0.0794, 0.9423], ["O", 0.423, 0.561, 0.5289], ["O", 0.586, 0.1724, 0.8054], ["O", 0.565, 0.7219, 0.8715], ["O", 0.3584, 0.4959, 0.8704], ["O", 0.3157, 0.452, 0.6624], ["Si", 0.1173, 0.2573, 0.5653], ["O", 0.3967, 0.7753, 0.7333], ["O", 0.4627, 0.974, 0.5257], ["O", 0.9711, 0.8348, 0.7828], ["O", 0.2824, 0.3591, 0.9207]]}, "structure_after_r2scan": {"lattice_angstrom": [[13.113, 0.0, 0.0], [0.0, 13.113, 0.0], [0.0, 0.0, 34.827]], "sites_fractional": [["In", 0.0036, 0.9866, 0.4641], ["In", 0.2615, 0.2467, 0.4387], ["In", 0.0265, 0.5078, 0.4767], ["In", 0.2502, 0.7459, 0.4727], ["In", 0.5259, 0.0167, 0.476], ["In", 0.7202, 0.2675, 0.4823], ["In", 0.4358, 0.4795, 0.4807], ["In", 0.7759, 0.76, 0.4644], ["Sb", 0.1127, 0.3823, 0.4182], ["Sb", 0.4039, 0.1082, 0.4154], ["Sb", 0.1318, 0.8653, 0.4199], ["Sb", 0.3714, 0.6225, 0.4244], ["Sb", 0.6079, 0.3913, 0.4318], ["Sb", 0.8704, 0.1376, 0.4302], ["Sb", 0.6275, 0.8765, 0.426], ["Sb", 0.8917, 0.6173, 0.4245], ["In", 0.9898, 0.242, 0.3762], ["In", 0.2513, 0.9977, 0.3753], ["In", 0.0004, 0.7473, 0.3748], ["In", 0.2509, 0.5042, 0.3754], ["In", 0.5124, 0.2608, 0.3761], ["In", 0.7544, 0.0059, 0.3796], ["In", 0.5015, 0.7505, 0.3785], ["In", 0.7485, 0.4998, 0.3799], ["Sb", 0.125, 0.125, 0.3295], ["Sb", 0.375, 0.375, 0.3295], ["Sb", 0.125, 0.625, 0.3295], ["Sb", 0.375, 0.875, 0.3295], ["Sb", 0.625, 0.125, 0.3295], ["Sb", 0.875, 0.375, 0.3295], ["Sb", 0.625, 0.625, 0.3295], ["Sb", 0.875, 0.875, 0.3295], ["In", 0.0, 0.0, 0.2824], ["In", 0.25, 0.25, 0.2824], ["In", 0.0, 0.5, 0.2824], ["In", 0.25, 0.75, 0.2824], ["In", 0.5, 0.0, 0.2824], ["In", 0.75, 0.25, 0.2824], ["In", 0.5, 0.5, 0.2824], ["In", 0.75, 0.75, 0.2824], ["Sb", 0.125, 0.375, 0.2353], ["Sb", 0.375, 0.125, 0.2353], ["Sb", 0.125, 0.875, 0.2353], ["Sb", 0.375, 0.625, 0.2353], ["Sb", 0.625, 0.375, 0.2353], ["Sb", 0.875, 0.125, 0.2353], ["Sb", 0.625, 0.875, 0.2353], ["Sb", 0.875, 0.625, 0.2353], ["In", 0.0, 0.25, 0.1883], ["In", 0.25, 0.0, 0.1883], ["In", 0.0, 0.75, 0.1883], ["In", 0.25, 0.5, 0.1883], ["In", 0.5, 0.25, 0.1883], ["In", 0.75, 0.0, 0.1883], ["In", 0.5, 0.75, 0.1883], ["In", 0.75, 0.5, 0.1883], ["Sb", 0.125, 0.125, 0.1412], ["Sb", 0.375, 0.375, 0.1412], ["Sb", 0.125, 0.625, 0.1412], ["Sb", 0.375, 0.875, 0.1412], ["Sb", 0.625, 0.125, 0.1412], ["Sb", 0.875, 0.375, 0.1412], ["Sb", 0.625, 0.625, 0.1412], ["Sb", 0.875, 0.875, 0.1412], ["In", 0.004, 0.998, 0.0931], ["In", 0.2377, 0.2633, 0.0941], ["In", 0.0, 0.4966, 0.0938], ["In", 0.2517, 0.7488, 0.0926], ["In", 0.4922, 0.004, 0.0943], ["In", 0.7683, 0.2351, 0.0961], ["In", 0.4851, 0.518, 0.0945], ["In", 0.7321, 0.7621, 0.0951], ["Sb", 0.1205, 0.3807, 0.04], ["Sb", 0.3488, 0.1204, 0.0502], ["Sb", 0.1111, 0.8587, 0.0448], ["Sb", 0.3775, 0.6422, 0.0392], ["Sb", 0.64, 0.3856, 0.0652], ["Sb", 0.8821, 0.1166, 0.0416], ["Sb", 0.5927, 0.8712, 0.0425], ["Sb", 0.8572, 0.6246, 0.0556], ["In", 0.0437, 0.2043, 0.995], ["In", 0.2194, 0.996, 0.998], ["In", 0.9767, 0.7211, 0.0011], ["In", 0.2048, 0.5612, 0.9997], ["In", 0.5101, 0.2468, 0.0313], ["In", 0.765, 0.9559, 0.0085], ["In", 0.4251, 0.824, 0.9834], ["In", 0.7488, 0.4855, 0.0075], ["O", 0.6163, 0.2324, 0.6467], ["Si", 0.977, 0.773, 0.6688], ["O", 0.9577, 0.489, 0.6072], ["Si", 0.5184, 0.3833, 0.956], ["Si", 0.2031, 0.1098, 0.6789], ["O", 0.7049, 0.6656, 0.7884], ["Si", 0.8564, 0.8347, 0.9373], ["O", 0.0935, 0.0183, 0.896], ["Si", 0.389, 0.9947, 0.8573], ["Si", 0.5974, 0.3542, 0.642], ["O", 0.065, 0.6412, 0.8603], ["O", 0.2402, 0.1803, 0.4913], ["O", 0.7759, 0.1917, 0.7842], ["O", 0.1901, 0.4605, 0.8287], ["O", 0.0269, 0.6379, 0.5607], ["Si", 0.159, 0.7143, 0.851], ["O", 0.6248, 0.4057, 0.6834], ["Si", 0.8471, 0.9338, 0.5249], ["O", 0.9872, 0.4764, 0.8306], ["O", 0.8771, 0.3847, 0.727], ["Si", 0.3296, 0.4635, 0.9106], ["Si", 0.6691, 0.7593, 0.6165], ["O", 0.2693, 0.0821, 0.6394], ["O", 0.8778, 0.8554, 0.5591], ["O", 0.439, 0.0385, 0.8184], ["O", 0.1558, 0.2114, 0.6587], ["O", 0.2901, 0.7497, 0.9632], ["O", 0.4864, 0.7929, 0.8004], ["Si", 0.5314, 0.1438, 0.6399], ["Si", 0.2935, 0.2689, 0.5158], ["Si", 0.9307, 0.2937, 0.702], ["Si", 0.6434, 0.4451, 0.8365], ["O", 0.9244, 0.0338, 0.5312], ["Si", 0.611, 0.1786, 0.9557], ["O", 0.3508, 0.46, 0.585], ["O", 0.748, 0.5036, 0.8278], ["O", 0.2197, 0.175, 0.8861], ["O", 0.6891, 0.6771, 0.7113], ["Si", 0.8577, 0.5913, 0.9305], ["O", 0.87, 0.7435, 0.6894], ["O", 0.1174, 0.035, 0.6953], ["Si", 0.96, 0.8791, 0.5932], ["Si", 0.7534, 0.9096, 0.862], ["O", 0.7568, 0.8655, 0.7577], ["O", 0.0749, 0.899, 0.5788], ["O", 0.788, 0.8326, 0.8967], ["Si", 0.5185, 0.0718, 0.7856], ["O", 0.0867, 0.6341, 0.9771], ["O", 0.4864, 0.4376, 0.7415], ["O", 0.0104, 0.2196, 0.5348], ["O", 0.0958, 0.7015, 0.753], ["O", 0.4589, 0.1435, 0.6771], ["Si", 0.9114, 0.1524, 0.5467], ["O", 0.1974, 0.5667, 0.7068], ["O", 0.8564, 0.5582, 0.7658], ["O", 0.0831, 0.4067, 0.7704], ["O", 0.1414, 0.2432, 0.9525], ["Si", 0.0111, 0.0139, 0.9305], ["O", 0.3916, 0.2238, 0.5389], ["O", 0.9141, 0.0935, 0.9245], ["O", 0.859, 0.5212, 0.9681], ["O", 0.6662, 0.5018, 0.7465], ["Si", 0.2871, 0.5343, 0.8292], ["Si", 0.6033, 0.4055, 0.7282], ["O", 0.8969, 0.7095, 0.9362], ["Si", 0.4995, 0.2243, 0.5616], ["O", 0.7305, 0.9722, 0.5195], ["O", 0.1252, 0.9024, 0.7545], ["O", 0.3956, 0.6511, 0.5987], ["Si", 0.6679, 0.2473, 0.7898], ["Si", 0.2288, 0.1906, 0.6202], ["O", 0.7433, 0.0548, 0.5794], ["Si", 0.1348, 0.6552, 0.5395], ["O", 0.3548, 0.9776, 0.9626], ["Si", 0.3471, 0.8479, 0.6928], ["Si", 0.5039, 0.7152, 0.9092], ["Si", 0.4348, 0.7615, 0.6129], ["O", 0.8307, 0.5885, 0.5634], ["Si", 0.7824, 0.66, 0.681], ["O", 0.5503, 0.6141, 0.9284], ["O", 0.9708, 0.4668, 0.5292], ["O", 0.6655, 0.9627, 0.7], ["O", 0.0627, 0.3283, 0.596], ["Si", 0.0829, 0.1976, 0.8045], ["Si", 0.8739, 0.1452, 0.7617], ["O", 0.637, 0.1939, 0.0001], ["O", 0.1169, 0.0984, 0.8278], ["O", 0.5208, 0.6338, 0.7571], ["O", 0.1562, 0.7762, 0.5297], ["Si", 0.7197, 0.6268, 0.5479], ["O", 0.453, 0.1075, 0.7495], ["O", 0.0623, 0.687, 0.6767], ["Si", 0.0922, 0.6266, 0.7154], ["O", 0.377, 0.7968, 0.6527], ["O", 0.5365, 0.3441, 0.5571], ["O", 0.7997, 0.1762, 0.5268], ["O", 0.6637, 0.3288, 0.8247], ["Si", 0.8918, 0.5063, 0.7261], ["Si", 0.4805, 0.7628, 0.7561], ["O", 0.2259, 0.6091, 0.565], ["O", 0.6366, 0.303, 0.7497], ["O", 0.3342, 0.1762, 0.9469], ["O", 0.3594, 0.5293, 0.7909], ["O", 0.2649, 0.9337, 0.5531], ["O", 0.251, 0.6513, 0.8308], ["O", 0.5511, 0.7494, 0.6279], ["O", 0.5978, 0.1534, 0.5536], ["Si", 0.1332, 0.3205, 0.7428], ["Si", 0.833, 0.0661, 0.6105], ["O", 0.6476, 0.1193, 0.4894], ["O", 0.2655, 0.9925, 0.8564], ["O", 0.1988, 0.7444, 0.8938], ["O", 0.1401, 0.6121, 0.4953], ["O", 0.6684, 0.3967, 0.6078], ["O", 0.7624, 0.0259, 0.8778], ["O", 0.9249, 0.5393, 0.897], ["O", 0.2667, 0.5613, 0.9314], ["Si", 0.3603, 0.3958, 0.6239], ["O", 0.3629, 0.8124, 0.5044], ["O", 0.7351, 0.6732, 0.6394], ["Si", 0.7914, 0.0638, 0.9207], ["O", 0.0184, 0.8729, 0.6906], ["O", 0.0457, 0.2776, 0.7157], ["O", 0.5572, 0.2786, 0.9361], ["Si", 0.0728, 0.8071, 0.7768], ["O", 0.7738, 0.9665, 0.9486], ["O", 0.9734, 0.1807, 0.7851], ["Si", 0.2057, 0.4581, 0.6837], ["Si", 0.6454, 0.4091, 0.5612], ["O", 0.8998, 0.1615, 0.5932], ["O", 0.2851, 0.1212, 0.7131], ["Si", 0.6516, 0.9101, 0.7408], ["Si", 0.6816, 0.9788, 0.6541], ["O", 0.9357, 0.3301, 0.6573], ["Si", 0.6533, 0.6233, 0.7494], ["Si", 0.0829, 0.4103, 0.8166], ["O", 0.0717, 0.0451, 0.9704], ["Si", 0.9636, 0.5767, 0.8558], ["O", 0.8312, 0.9053, 0.8263], ["O", 0.3375, 0.3527, 0.4842], ["Si", 0.5336, 0.8247, 0.8424], ["O", 0.1972, 0.3237, 0.5391], ["O", 0.5735, 0.8149, 0.7346], ["O", 0.6389, 0.8891, 0.8448], ["O", 0.4402, 0.4457, 0.929], ["O", 0.7751, 0.0605, 0.6515], ["O", 0.2248, 0.8625, 0.6924], ["O", 0.7404, 0.5943, 0.9152], ["O", 0.8744, 0.1896, 0.7176], ["O", 0.468, 0.3692, 0.9967], ["O", 0.9606, 0.7858, 0.6235], ["O", 0.5231, 0.0894, 0.9547], ["Si", 0.3779, 0.893, 0.5391], ["Si", 0.6359, 0.5322, 0.9184], ["Si", 0.2805, 0.6909, 0.9231], ["O", 0.008, 0.5392, 0.7212], ["O", 0.4776, 0.3784, 0.636], ["O", 0.4023, 0.9568, 0.7015], ["O", 0.2206, 0.3704, 0.7166], ["O", 0.1661, 0.1672, 0.5815], ["Si", 0.9448, 0.5423, 0.5646], ["O", 0.686, 0.7292, 0.5723], ["O", 0.109, 0.9625, 0.5062], ["Si", 0.2394, 0.2387, 0.9257], ["O", 0.5475, 0.4929, 0.8123], ["O", 0.5803, 0.0312, 0.6366], ["Si", 0.8554, 0.9077, 0.781], ["Si", 0.4006, 0.0797, 0.7093], ["O", 0.7216, 0.6599, 0.5038], ["O", 0.1205, 0.7991, 0.8201], ["O", 0.4656, 0.1793, 0.6033], ["Si", 0.0144, 0.3966, 0.6297], ["O", 0.4382, 0.8827, 0.8621], ["O", 0.386, 0.6916, 0.8996], ["O", 0.3012, 0.289, 0.6171], ["O", 0.8449, 0.826, 0.9853], ["O", 0.6271, 0.456, 0.9563], ["O", 0.6371, 0.5334, 0.555], ["O", 0.9632, 0.8994, 0.9305], ["Si", 0.1744, 0.0715, 0.8673], ["O", 0.8807, 0.8797, 0.4847], ["O", 0.4255, 0.8425, 0.5787], ["O", 0.722, 0.3645, 0.53], ["Si", 0.4736, 0.5159, 0.7768], ["O", 0.8799, 0.6468, 0.8329], ["O", 0.8273, 0.5481, 0.6896], ["O", 0.1666, 0.2282, 0.7715], ["Si", 0.1505, 0.9006, 0.5418], ["O", 0.5191, 0.8101, 0.9373], ["Si", 0.7996, 0.5946, 0.8041], ["O", 0.8728, 0.0216, 0.7637], ["O", 0.7154, 0.156, 0.9318], ["O", 0.1056, 0.4402, 0.657], ["O", 0.6177, 0.4604, 0.8812], ["O", 0.0747, 0.2955, 0.8333], ["O", 0.4193, 0.0615, 0.8941], ["Si", 0.6975, 0.0919, 0.5352], ["Si", 0.1225, 0.9175, 0.7082], ["O", 0.7056, 0.8721, 0.6318], ["Si", 0.3456, 0.5742, 0.5671], ["O", 0.5972, 0.9836, 0.772], ["O", 0.9184, 0.978, 0.6152], ["Si", 0.4072, 0.0758, 0.9398], ["O", 0.3976, 0.5716, 0.5256], ["O", 0.5837, 0.165, 0.8021], ["O", 0.5568, 0.7235, 0.867], ["O", 0.3501, 0.4959, 0.8663], ["O", 0.3078, 0.459, 0.6586], ["Si", 0.1063, 0.2622, 0.5609], ["O", 0.3793, 0.775, 0.7308], ["O", 0.455, 0.9826, 0.5258], ["O", 0.9516, 0.8313, 0.7764], ["O", 0.269, 0.3571, 0.9153]]}, "definitions": "The barrier for holes is the channel's valence edge less the insulator's, and that for electrons is the insulator's conduction edge less the channel's. By our own rule, the glass's valence edge passes over one filled level for every 20 anions, which in oxides usually puts it 0.2 to 0.7 eV under the highest, and with nitrogen can put it further. Its conduction edge passes over up to as many empty levels that are spread over fewer than ten atoms.", "notes_on_the_results": {"caveats": ["The channel has next to no gap in this calculation, and any that the real one has would lower the barrier for electrons."]}, "run_times": ["r²SCAN and HSE06 on the channel's crystal in our DFT code (8 atoms): 59 s on 16 vCPUs (AMD EPYC).", "melt, quench and vibrations of the glass with PET-MAD, 6 runs (117 atoms): 2,438 to 2,602 s each on 4 vCPUs (AMD EPYC).", "r²SCAN relaxation of the glass in our DFT code, 6 runs (117 atoms): 114 to 294 s each on 16 vCPUs (AMD EPYC, Intel Xeon).", "levels of the glass in our DFT code, once with HSE06 and twice with dielectric-dependent PBE0, 6 runs (117 atoms): 205 to 374 s each on 16 vCPUs (AMD EPYC, Intel Xeon).", "melt and quench of the insulator on the channel with PET-MAD, 10 runs (301 atoms): 887 to 1,749 s each on 16 vCPUs (AMD EPYC, Intel Xeon).", "r²SCAN relaxation of the stack in our DFT code, 10 runs (301 atoms): 329 to 1,142 s each on 16 vCPUs (AMD EPYC, Intel Xeon)."]}